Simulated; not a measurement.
{"series": "on several surfaces: first GaEt₃ binds at X–H and loses Et as C₂H₆; then the grafted group loses Et as C₂H₆ to another X–H; and in this step the grafted group loses Et as C₂H₆ to another X–H", "what_changes": "the surface", "about": "These values are gathered from the members' own records, and the series may have further members that aren't given here. A pair of members is compared in the methods that have both. The methods disagree on it if two put it in opposite orders, each by more than any stated margin, and it's otherwise too close to tell if one is within that margin. Signs are counted likewise. A percentage is null where the mean size is within the margin. Agreement between methods doesn't show that they're right.", "quantities": [{"quantity": "the barrier from the lowest earlier minimum on the surface to the saddle, in eV", "methods_and_checks": [{"for": ["amorphous SiO₂ with 4.1 OH per nm²"], "about": "Plane-wave PAW DFT on slabs in the DFT code, with no zero-point terms. A learned potential proposed the structures, r²SCAN+rVV10 converged them, and any other method is a single point on those. This sort of step missed our check against measurements. Against 4 measured apparent activation energies, of silanes with silica's OH and of water with Al–CH₃, with zero-point terms added, r²SCAN+rVV10 was off by 0.27 eV on average (31% of their mean size), and too low in 2. On the same structures the error was 0.26 eV (30%) in HSE06-D3(BJ), 0.28 eV (33%) in rev-vdW-DF2, 0.48 eV (56%) in RPBE. Of 5 differences over 0.3 eV between those cases, r²SCAN+rVV10 had the right sign in 3, and was off by 0.45 eV (55%) on average. One reference was measured in supercritical CO₂, and one is our slope through two measured rates. No barrier of a metal precursor, or on a nitride, was checked. As a rough test of energies, one molecule's ligand exchanges in r²SCAN+rVV10 released this share of a whole cycle's measured heat, which includes the film's condensation: 72% for Al₂O₃. RPBE has no dispersion term, so can put a state that dispersion binds, as it does a large adsorbed molecule, far too high. The methods' agreement is therefore also counted without it. A value “on a cluster” is a hybrid's on the slab, corrected to the named method on a cluster that is cut from it, and so isn't independent of that hybrid's."}, {"for": ["hydroxylated β-Ga₂O₃(010), with 5.8 terminal OH and 5.8 bridging OH per nm²"], "about": "Plane-wave PAW DFT on slabs in the DFT code, with no zero-point terms. A learned potential proposed the structures, r²SCAN+rVV10 converged them, and any other method is a single point on those. This sort of step missed our check against measurements. Against 4 measured apparent activation energies, of silanes with silica's OH and of water with Al–CH₃, with zero-point terms added, r²SCAN+rVV10 was off by 0.27 eV on average (31% of their mean size), and too low in 2. On the same structures the error was 0.26 eV (30%) in HSE06-D3(BJ), 0.28 eV (33%) in rev-vdW-DF2, 0.48 eV (56%) in RPBE. Of 5 differences over 0.3 eV between those cases, r²SCAN+rVV10 had the right sign in 3, and was off by 0.45 eV (55%) on average. One reference was measured in supercritical CO₂, and one is our slope through two measured rates. No barrier of a metal precursor, or on a nitride, was checked. As a rough test of energies, one molecule's ligand exchanges in r²SCAN+rVV10 released this share of a whole cycle's measured heat, which includes the film's condensation: 72% for Al₂O₃. RPBE has no dispersion term, so can put a state that dispersion binds, as it does a large adsorbed molecule, far too high. The methods' agreement is therefore also counted without it."}], "members": [{"member": "amorphous SiO₂ with 4.1 OH per nm²", "note": "Its own record lists a doubt. Its step draws two distant sites together, and its energies may be far lower at a closer pair. Its first exchange was kept to paired silanols, and so may be at another site than that exchange's own record has. It lies at whichever site of one amorphous patch its own search chose, so a difference from another member can be that of their sites.", "r²SCAN+rVV10": 1.8, "CCSD(T) on a cluster": 2.04, "HSE06-D3(BJ)": 1.94, "rev-vdW-DF2": 1.86, "RPBE": 1.91, "ωB97M-V": 2.02}, {"member": "hydroxylated β-Ga₂O₃(010), with 5.8 terminal OH and 5.8 bridging OH per nm²", "r²SCAN+rVV10": 1.53, "HSE06-D3(BJ)": 1.59, "rev-vdW-DF2": 1.53, "RPBE": 1.54, "ωB97M-V": 1.71}], "agreement": {"margin": 0.03, "all methods but CCSD(T) on a cluster and RPBE": {"on_each_member's_sign": {"agree": 2, "disagree": 0}, "on_each_pair's_order": {"agree": 1, "disagree": 0}}, "all methods": {"on_each_member's_sign": {"agree": 2, "disagree": 0}, "on_each_pair's_order": {"agree": 1, "disagree": 0}}, "HSE06-D3(BJ) against r²SCAN+rVV10": {"on_each_member's_sign": {"agree": 2, "disagree": 0}, "on_each_pair's_order": {"agree": 1, "disagree": 0}, "mean_difference": 0.1, "mean_absolute_difference_as_percent_of_the_mean_size": 6.0, "mean_absolute_difference_in_changes_between_members_as_percent_of_their_mean_size": 29.6}, "rev-vdW-DF2 against r²SCAN+rVV10": {"on_each_member's_sign": {"agree": 2, "disagree": 0}, "on_each_pair's_order": {"agree": 1, "disagree": 0}, "mean_difference": 0.03, "mean_absolute_difference_as_percent_of_the_mean_size": 1.8, "mean_absolute_difference_in_changes_between_members_as_percent_of_their_mean_size": 22.2}, "ωB97M-V against r²SCAN+rVV10": {"on_each_member's_sign": {"agree": 2, "disagree": 0}, "on_each_pair's_order": {"agree": 1, "disagree": 0}, "mean_difference": 0.2, "mean_absolute_difference_as_percent_of_the_mean_size": 12.0, "mean_absolute_difference_in_changes_between_members_as_percent_of_their_mean_size": 14.8}, "RPBE against r²SCAN+rVV10": {"on_each_member's_sign": {"agree": 2, "disagree": 0}, "on_each_pair's_order": {"agree": 1, "disagree": 0}, "mean_difference": 0.06, "mean_absolute_difference_as_percent_of_the_mean_size": 3.6, "mean_absolute_difference_in_changes_between_members_as_percent_of_their_mean_size": 37.0}}}, {"quantity": "the largest rise on the whole way from the reactants to the products, any desorption included, in eV", "methods_and_checks": [{"for": ["amorphous SiO₂ with 4.1 OH per nm²"], "about": "Plane-wave PAW DFT on slabs in the DFT code, with no zero-point terms. A learned potential proposed the structures, r²SCAN+rVV10 converged them, and any other method is a single point on those. This sort of step missed our check against measurements. Against 4 measured apparent activation energies, of silanes with silica's OH and of water with Al–CH₃, with zero-point terms added, r²SCAN+rVV10 was off by 0.27 eV on average (31% of their mean size), and too low in 2. On the same structures the error was 0.26 eV (30%) in HSE06-D3(BJ), 0.28 eV (33%) in rev-vdW-DF2, 0.48 eV (56%) in RPBE. Of 5 differences over 0.3 eV between those cases, r²SCAN+rVV10 had the right sign in 3, and was off by 0.45 eV (55%) on average. One reference was measured in supercritical CO₂, and one is our slope through two measured rates. No barrier of a metal precursor, or on a nitride, was checked. As a rough test of energies, one molecule's ligand exchanges in r²SCAN+rVV10 released this share of a whole cycle's measured heat, which includes the film's condensation: 72% for Al₂O₃. RPBE has no dispersion term, so can put a state that dispersion binds, as it does a large adsorbed molecule, far too high. The methods' agreement is therefore also counted without it. A value “on a cluster” is a hybrid's on the slab, corrected to the named method on a cluster that is cut from it, and so isn't independent of that hybrid's."}, {"for": ["hydroxylated β-Ga₂O₃(010), with 5.8 terminal OH and 5.8 bridging OH per nm²"], "about": "Plane-wave PAW DFT on slabs in the DFT code, with no zero-point terms. A learned potential proposed the structures, r²SCAN+rVV10 converged them, and any other method is a single point on those. This sort of step missed our check against measurements. Against 4 measured apparent activation energies, of silanes with silica's OH and of water with Al–CH₃, with zero-point terms added, r²SCAN+rVV10 was off by 0.27 eV on average (31% of their mean size), and too low in 2. On the same structures the error was 0.26 eV (30%) in HSE06-D3(BJ), 0.28 eV (33%) in rev-vdW-DF2, 0.48 eV (56%) in RPBE. Of 5 differences over 0.3 eV between those cases, r²SCAN+rVV10 had the right sign in 3, and was off by 0.45 eV (55%) on average. One reference was measured in supercritical CO₂, and one is our slope through two measured rates. No barrier of a metal precursor, or on a nitride, was checked. As a rough test of energies, one molecule's ligand exchanges in r²SCAN+rVV10 released this share of a whole cycle's measured heat, which includes the film's condensation: 72% for Al₂O₃. RPBE has no dispersion term, so can put a state that dispersion binds, as it does a large adsorbed molecule, far too high. The methods' agreement is therefore also counted without it."}], "members": [{"member": "amorphous SiO₂ with 4.1 OH per nm²", "note": "Its own record lists a doubt. Its step draws two distant sites together, and its energies may be far lower at a closer pair. Its first exchange was kept to paired silanols, and so may be at another site than that exchange's own record has. It lies at whichever site of one amorphous patch its own search chose, so a difference from another member can be that of their sites.", "r²SCAN+rVV10": 1.8, "CCSD(T) on a cluster": 2.04, "HSE06-D3(BJ)": 1.94, "rev-vdW-DF2": 1.86, "RPBE": 1.91, "ωB97M-V": 2.02}, {"member": "hydroxylated β-Ga₂O₃(010), with 5.8 terminal OH and 5.8 bridging OH per nm²", "r²SCAN+rVV10": 1.53, "HSE06-D3(BJ)": 1.59, "rev-vdW-DF2": 1.53, "RPBE": 1.54, "ωB97M-V": 1.71}], "agreement": {"margin": 0.03, "all methods but CCSD(T) on a cluster and RPBE": {"on_each_member's_sign": {"agree": 2, "disagree": 0}, "on_each_pair's_order": {"agree": 1, "disagree": 0}}, "all methods": {"on_each_member's_sign": {"agree": 2, "disagree": 0}, "on_each_pair's_order": {"agree": 1, "disagree": 0}}, "HSE06-D3(BJ) against r²SCAN+rVV10": {"on_each_member's_sign": {"agree": 2, "disagree": 0}, "on_each_pair's_order": {"agree": 1, "disagree": 0}, "mean_difference": 0.1, "mean_absolute_difference_as_percent_of_the_mean_size": 6.0, "mean_absolute_difference_in_changes_between_members_as_percent_of_their_mean_size": 29.6}, "rev-vdW-DF2 against r²SCAN+rVV10": {"on_each_member's_sign": {"agree": 2, "disagree": 0}, "on_each_pair's_order": {"agree": 1, "disagree": 0}, "mean_difference": 0.03, "mean_absolute_difference_as_percent_of_the_mean_size": 1.8, "mean_absolute_difference_in_changes_between_members_as_percent_of_their_mean_size": 22.2}, "ωB97M-V against r²SCAN+rVV10": {"on_each_member's_sign": {"agree": 2, "disagree": 0}, "on_each_pair's_order": {"agree": 1, "disagree": 0}, "mean_difference": 0.2, "mean_absolute_difference_as_percent_of_the_mean_size": 12.0, "mean_absolute_difference_in_changes_between_members_as_percent_of_their_mean_size": 14.8}, "RPBE against r²SCAN+rVV10": {"on_each_member's_sign": {"agree": 2, "disagree": 0}, "on_each_pair's_order": {"agree": 1, "disagree": 0}, "mean_difference": 0.06, "mean_absolute_difference_as_percent_of_the_mean_size": 3.6, "mean_absolute_difference_in_changes_between_members_as_percent_of_their_mean_size": 37.0}}}, {"quantity": "the reaction energy, in eV", "methods_and_checks": [{"for": ["amorphous SiO₂ with 4.1 OH per nm²"], "about": "Plane-wave PAW DFT on slabs in the DFT code, with no zero-point terms. A learned potential proposed the structures, r²SCAN+rVV10 converged them, and any other method is a single point on those. This sort of step missed our check against measurements. Against 4 measured apparent activation energies, of silanes with silica's OH and of water with Al–CH₃, with zero-point terms added, r²SCAN+rVV10 was off by 0.27 eV on average (31% of their mean size), and too low in 2. On the same structures the error was 0.26 eV (30%) in HSE06-D3(BJ), 0.28 eV (33%) in rev-vdW-DF2, 0.48 eV (56%) in RPBE. Of 5 differences over 0.3 eV between those cases, r²SCAN+rVV10 had the right sign in 3, and was off by 0.45 eV (55%) on average. One reference was measured in supercritical CO₂, and one is our slope through two measured rates. No barrier of a metal precursor, or on a nitride, was checked. As a rough test of energies, one molecule's ligand exchanges in r²SCAN+rVV10 released this share of a whole cycle's measured heat, which includes the film's condensation: 72% for Al₂O₃. RPBE has no dispersion term, so can put a state that dispersion binds, as it does a large adsorbed molecule, far too high. The methods' agreement is therefore also counted without it. A value “on a cluster” is a hybrid's on the slab, corrected to the named method on a cluster that is cut from it, and so isn't independent of that hybrid's."}, {"for": ["hydroxylated β-Ga₂O₃(010), with 5.8 terminal OH and 5.8 bridging OH per nm²"], "about": "Plane-wave PAW DFT on slabs in the DFT code, with no zero-point terms. A learned potential proposed the structures, r²SCAN+rVV10 converged them, and any other method is a single point on those. This sort of step missed our check against measurements. Against 4 measured apparent activation energies, of silanes with silica's OH and of water with Al–CH₃, with zero-point terms added, r²SCAN+rVV10 was off by 0.27 eV on average (31% of their mean size), and too low in 2. On the same structures the error was 0.26 eV (30%) in HSE06-D3(BJ), 0.28 eV (33%) in rev-vdW-DF2, 0.48 eV (56%) in RPBE. Of 5 differences over 0.3 eV between those cases, r²SCAN+rVV10 had the right sign in 3, and was off by 0.45 eV (55%) on average. One reference was measured in supercritical CO₂, and one is our slope through two measured rates. No barrier of a metal precursor, or on a nitride, was checked. As a rough test of energies, one molecule's ligand exchanges in r²SCAN+rVV10 released this share of a whole cycle's measured heat, which includes the film's condensation: 72% for Al₂O₃. RPBE has no dispersion term, so can put a state that dispersion binds, as it does a large adsorbed molecule, far too high. The methods' agreement is therefore also counted without it."}], "members": [{"member": "amorphous SiO₂ with 4.1 OH per nm²", "note": "Its own record lists a doubt. Its step draws two distant sites together, and its energies may be far lower at a closer pair. Its first exchange was kept to paired silanols, and so may be at another site than that exchange's own record has. It lies at whichever site of one amorphous patch its own search chose, so a difference from another member can be that of their sites.", "r²SCAN+rVV10": 1.02, "CCSD(T) on a cluster": 1.01, "HSE06-D3(BJ)": 1.12, "rev-vdW-DF2": 1.01, "RPBE": 0.71, "ωB97M-V": 1.06}, {"member": "hydroxylated β-Ga₂O₃(010), with 5.8 terminal OH and 5.8 bridging OH per nm²", "r²SCAN+rVV10": 0.63, "HSE06-D3(BJ)": 0.65, "rev-vdW-DF2": 0.54, "RPBE": -0.02, "ωB97M-V": 0.66}], "agreement": {"margin": 0.03, "all methods but CCSD(T) on a cluster and RPBE": {"on_each_member's_sign": {"agree": 2, "disagree": 0}, "on_each_pair's_order": {"agree": 1, "disagree": 0}}, "all methods": {"on_each_member's_sign": {"agree": 1, "disagree": 0, "too_close_to_tell": 1}, "on_each_pair's_order": {"agree": 1, "disagree": 0}}, "HSE06-D3(BJ) against r²SCAN+rVV10": {"on_each_member's_sign": {"agree": 2, "disagree": 0}, "on_each_pair's_order": {"agree": 1, "disagree": 0}, "mean_difference": 0.06, "mean_absolute_difference_as_percent_of_the_mean_size": 7.3, "mean_absolute_difference_in_changes_between_members_as_percent_of_their_mean_size": 20.5}, "rev-vdW-DF2 against r²SCAN+rVV10": {"on_each_member's_sign": {"agree": 2, "disagree": 0}, "on_each_pair's_order": {"agree": 1, "disagree": 0}, "mean_difference": -0.05, "mean_absolute_difference_as_percent_of_the_mean_size": 6.1, "mean_absolute_difference_in_changes_between_members_as_percent_of_their_mean_size": 20.5}, "ωB97M-V against r²SCAN+rVV10": {"on_each_member's_sign": {"agree": 2, "disagree": 0}, "on_each_pair's_order": {"agree": 1, "disagree": 0}, "mean_difference": 0.035, "mean_absolute_difference_as_percent_of_the_mean_size": 4.2, "mean_absolute_difference_in_changes_between_members_as_percent_of_their_mean_size": 2.6}, "RPBE against r²SCAN+rVV10": {"on_each_member's_sign": {"agree": 1, "disagree": 0, "too_close_to_tell": 1}, "on_each_pair's_order": {"agree": 1, "disagree": 0}, "mean_difference": -0.48, "mean_absolute_difference_as_percent_of_the_mean_size": 58.2, "mean_absolute_difference_in_changes_between_members_as_percent_of_their_mean_size": 87.2}}}]}